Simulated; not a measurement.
{"material": "amorphous SiO₂/largely crystalline HfO₂ with an oxide layer of 75% Ba and 25% W", "family": "dipole layers between amorphous silica and largely crystalline hafnia", "design": {"dopant": "W", "codopant": "Ba", "share": 75}, "added_cations_1e14_per_cm2": {"Ba": 5.44, "W": 1.81}, "method": "Learned potentials made this structure. NEP89 quenched the two films, and PET-MAD relaxed them, and then, with every mass set to 25 u, melted the middle of the stack at 5000 K, held it at 3200 K for 4.5 ps, cooled it to 1400 K in 9 ps and then to 100 K, and relaxed it. r²SCAN at 500 eV (PAW, Γ point, dipole correction) then relaxed it for up to 12 steps, towards 0.12 eV/Å. Atoms tagged 0 stayed where the potentials put them, and those tagged 2 moved as one body. The undoped stacks' and crystalline oxides' values were calculated beforehand in the DFT code, with the same PAW files. A threshold shift is the vacuum step of a blank, which is the same stack with a layer of HfO₂, less this stack's.", "check_against_measurements": "This method missed its check: for six elements, differences between mean shifts were 0.32 V off, where 0.25 was allowed and predicting no change gives 0.44. That supports a large change's direction, and not its size. The other quantities are unchecked. No measured shift was compared for Ba. No measured shift was compared for W.", "limits": "There is no silicon channel, gate metal or fixed charge, and the layer was put at the interface by hand. The potentials have no explicit long-range electrostatics. PET-MAD's energies favour large dipoles more than r²SCAN's do, so it probably exaggerates differences between layers. The slab's free faces can set its gap. The melt's height is fixed by an assumed volume for each oxide, which the added thickness mostly repeats.", "note": "This is one small glass. Its step scatters from glass to glass by 0.6 to 1.2 V, depending on the layer, so only the mean of many is a prediction. A state's shares are as the DFT code divides it among the atoms, and another division would give other shares.", "zero_of_the_shifts": "The blank only adds HfO₂ to HfO₂, which should shift nothing, yet its vacuum step lies 0.26 ± 0.05 V from that of the stack with no layer, for an unknown cause. So the zero of these shifts is unsure by about that much, and those from the blank were mostly more negative than the measured ones.", "threshold_shift_of_all_cells_V": {"mean": -1.109, "standard_error": 0.077, "cells": 126, "mean_from_the_stack_with_no_layer": -0.844}, "r2SCAN": {"vacuum_step_hafnia_less_silica_eV": -1.065, "slab_gap_eV": 4.012, "highest_filled_state_shares": {"O": 0.9, "Si": 0.05, "Hf": 0.0, "W": 0.0, "Ba": 0.05}, "lowest_empty_state_shares": {"O": 0.41, "Si": 0.01, "Hf": 0.29, "W": 0.2, "Ba": 0.1}, "threshold_shift_V": -0.3, "largest_force_left_eV_per_angstrom": 0.094, "dopants": {"Ba": {"effective_coordination_number": 5.56, "oxygen_bond_angstrom": 2.673, "share_of_its_oxygens_on_Si": 0.33, "share_of_its_oxygens_on_Hf": 0.44}, "W": {"effective_coordination_number": 4.25, "oxygen_bond_angstrom": 1.806, "share_of_its_oxygens_on_Si": 0.22, "share_of_its_oxygens_on_Hf": 0.11}}, "Si_O_Si_bridges": 45, "oxygens_on_one_Si": 6, "O_O_bonds": 0}, "structure_from_the_learned_potentials": {"cell_angstrom": [10.5, 10.5, 30.0], "elements": "O O O O O Si Si O Si Si Si Si O O O O O O Si O O O Si O Si Si O Si Si O O O O O O Si O O O O Si O O O O Si Si Si O O O Si Si Si O O O O O O O Si O O O Si O O Si Si O O Hf O O O Hf Hf O O O O Hf O O Hf O O Hf O Hf O O O Hf O O O O O Hf Hf O O O O O O O Hf O O O O O O O Hf Hf Hf Hf O O O O O Hf O O Hf Hf O O Hf Hf O O Hf Hf O Hf Hf O O O W O O W O O O O Ba Ba O O O Ba Ba Ba Ba O O", "tags": "00011101110100101100001110110011101000110001010010101100001001111000111112211211212111211122221112222112222221121112112221112222221211211211122111111111111111111111", "positions_angstrom": [[0.65, 7.372, 8.678], [7.923, 1.244, 8.906], [8.606, 9.774, 5.893], [2.489, 2.649, 13.199], [2.101, 6.814, 10.897], [8.095, 6.451, 9.98], [7.054, 9.508, 6.336], [7.044, 6.437, 11.175], [8.223, 2.775, 9.229], [5.689, 5.943, 11.89], [3.577, 5.791, 7.268], [4.518, 9.378, 13.283], [9.646, 9.429, 8.201], [1.666, 3.479, 5.341], [8.949, 7.804, 10.19], [0.365, 2.667, 7.44], [0.343, 4.064, 12.232], [1.174, 8.346, 12.851], [6.63, 6.561, 7.071], [2.725, 1.775, 6.963], [2.504, 6.864, 6.669], [7.392, 6.573, 8.516], [2.166, 1.047, 13.134], [1.477, 0.909, 11.652], [6.826, 3.277, 11.794], [6.426, 0.661, 8.644], [5.693, 0.489, 10.068], [9.544, 3.998, 11.273], [10.016, 9.482, 6.633], [9.395, 3.806, 5.569], [9.585, 2.837, 10.134], [9.194, 5.3, 10.346], [5.816, 9.772, 12.446], [0.58, 0.2, 6.45], [8.041, 0.093, 11.35], [1.262, 1.297, 7.453], [8.175, 3.65, 7.882], [7.003, 2.709, 5.642], [7.004, 3.36, 10.17], [4.568, 6.088, 10.733], [0.353, 3.848, 6.293], [1.536, 0.612, 8.881], [5.041, 6.431, 7.36], [6.285, 1.849, 12.26], [3.737, 4.37, 6.523], [2.314, 8.173, 11.757], [5.783, 1.675, 5.952], [3.136, 2.977, 5.958], [8.33, 3.704, 12.351], [4.432, 2.27, 5.224], [3.519, 0.172, 13.373], [7.929, 3.869, 6.295], [3.065, 5.656, 10.316], [1.539, 10.443, 10.351], [6.676, 9.743, 7.909], [6.801, 7.912, 6.166], [5.627, 1.62, 7.586], [6.175, 0.134, 5.51], [5.623, 6.725, 13.274], [0.434, 5.36, 6.91], [0.163, 8.031, 6.216], [10.144, 8.466, 9.36], [0.23, 9.484, 10.46], [5.76, 4.366, 12.302], [3.684, 8.146, 12.637], [0.928, 6.899, 7.122], [2.892, 5.455, 8.7], [7.207, 5.324, 6.184], [6.522, 0.403, 11.502], [1.971, 4.097, 12.588], [2.684, 4.303, 11.134], [2.196, 5.15, 13.767], [10.206, 1.119, 19.34], [1.512, 0.109, 22.763], [10.256, 8.214, 24.773], [6.809, 7.135, 21.189], [5.002, 8.051, 20.654], [3.259, 1.525, 23.246], [8.219, 3.034, 16.202], [1.133, 10.222, 19.857], [6.761, 0.156, 24.717], [3.553, 9.463, 20.19], [10.257, 6.774, 23.249], [6.477, 9.419, 20.199], [8.014, 7.504, 14.528], [8.332, 3.481, 20.851], [5.008, 7.888, 22.959], [4.824, 6.927, 19.099], [1.687, 8.458, 20.696], [3.035, 5.815, 16.978], [5.009, 9.362, 24.348], [8.52, 5.36, 22.763], [3.258, 0.156, 24.719], [8.505, 7.886, 22.961], [4.929, 3.21, 20.396], [3.2, 7.139, 21.199], [10.274, 2.326, 21.13], [6.755, 8.214, 24.776], [5.008, 2.64, 22.956], [6.76, 5.405, 24.718], [5.009, 4.111, 24.346], [1.281, 1.22, 16.301], [8.419, 2.218, 19.241], [10.261, 5.405, 24.723], [3.259, 5.406, 24.721], [3.259, 8.216, 24.773], [8.52, 0.108, 22.763], [1.511, 5.358, 22.764], [10.261, 0.154, 24.721], [1.665, 3.384, 20.771], [1.332, 4.864, 19.433], [8.509, 2.637, 22.961], [3.391, 4.401, 20.816], [10.292, 7.554, 21.078], [1.606, 7.438, 19.026], [1.508, 7.887, 22.962], [10.103, 6.3, 17.044], [3.235, 5.673, 18.893], [3.257, 6.776, 23.248], [6.756, 6.776, 23.249], [1.509, 9.361, 24.348], [1.52, 2.177, 19.116], [6.766, 1.853, 21.171], [10.21, 0.682, 17.364], [5.013, 0.113, 22.762], [10.26, 2.964, 24.77], [8.509, 9.36, 24.348], [6.757, 2.966, 24.772], [1.511, 2.637, 22.959], [1.511, 4.11, 24.348], [8.353, 8.4, 20.718], [3.261, 2.965, 24.772], [6.524, 7.954, 16.687], [10.378, 6.259, 18.969], [6.758, 1.527, 23.247], [9.188, 4.859, 19.79], [2.816, 0.507, 17.294], [8.512, 4.11, 24.347], [3.036, 0.683, 19.286], [8.84, 10.18, 19.806], [6.924, 0.724, 19.502], [10.26, 1.524, 23.246], [5.01, 5.361, 22.762], [3.168, 1.88, 21.067], [2.7, 9.362, 10.65], [6.319, 7.282, 15.038], [1.174, 0.622, 14.355], [6.576, 4.303, 20.492], [7.371, 1.496, 15.936], [7.135, 0.507, 17.453], [8.285, 0.392, 14.888], [4.557, 4.094, 18.584], [6.067, 5.613, 15.604], [2.443, 7.383, 15.142], [8.892, 8.857, 16.893], [1.394, 3.075, 16.065], [5.798, 1.878, 15.286], [5.001, 1.43, 19.216], [10.071, 4.582, 15.175], [6.877, 5.578, 18.222], [9.309, 9.302, 12.864], [3.929, 3.779, 15.678], [4.953, 8.745, 14.736], [8.646, 7.494, 19.031]]}, "structure_after_r2SCAN": {"cell_angstrom": [10.5, 10.5, 30.0], "elements": "O O O O O Si Si O Si Si Si Si O O O O O O Si O O O Si O Si Si O Si Si O O O O O O Si O O O O Si O O O O Si Si Si O O O Si Si Si O O O O O O O Si O O O Si O O Si Si O O Hf O O O Hf Hf O O O O Hf O O Hf O O Hf O Hf O O O Hf O O O O O Hf Hf O O O O O O O Hf O O O O O O O Hf Hf Hf Hf O O O O O Hf O O Hf Hf O O Hf Hf O O Hf Hf O Hf Hf O O O W O O W O O O O Ba Ba O O O Ba Ba Ba Ba O O", "tags": "00011101110100101100001110110011101000110001010010101100001001111000111112211211212111211122221112222112222221121112112221112222221211211211122111111111111111111111", "positions_angstrom": [[0.65, 7.372, 8.678], [7.923, 1.244, 8.906], [8.606, 9.774, 5.893], [2.423, 2.734, 13.195], [2.055, 6.851, 10.873], [8.079, 6.485, 9.982], [7.054, 9.508, 6.336], [7.014, 6.512, 11.156], [8.198, 2.78, 9.23], [5.649, 6.029, 11.856], [3.577, 5.791, 7.268], [4.413, 9.454, 13.262], [9.646, 9.429, 8.201], [1.666, 3.479, 5.341], [8.946, 7.827, 10.184], [0.365, 2.667, 7.44], [0.285, 4.12, 12.235], [1.05, 8.354, 12.815], [6.63, 6.561, 7.071], [2.725, 1.775, 6.963], [2.504, 6.864, 6.669], [7.392, 6.573, 8.516], [2.088, 1.142, 13.097], [1.442, 0.995, 11.602], [6.757, 3.327, 11.767], [6.426, 0.661, 8.644], [5.644, 0.512, 10.038], [9.496, 4.016, 11.273], [10.016, 9.482, 6.633], [9.395, 3.806, 5.569], [9.554, 2.862, 10.135], [9.156, 5.327, 10.363], [5.705, 9.825, 12.402], [0.58, 0.2, 6.45], [7.953, 0.22, 11.356], [1.262, 1.297, 7.453], [8.175, 3.65, 7.882], [7.003, 2.709, 5.642], [6.966, 3.375, 10.143], [4.528, 6.165, 10.703], [0.353, 3.848, 6.293], [1.536, 0.612, 8.881], [5.041, 6.431, 7.36], [6.148, 1.923, 12.225], [3.737, 4.37, 6.523], [2.229, 8.194, 11.76], [5.783, 1.675, 5.952], [3.136, 2.977, 5.958], [8.268, 3.712, 12.333], [4.432, 2.27, 5.224], [3.426, 0.252, 13.342], [7.929, 3.869, 6.295], [3.031, 5.695, 10.311], [1.51, 10.474, 10.354], [6.676, 9.743, 7.909], [6.801, 7.912, 6.166], [5.627, 1.62, 7.586], [6.175, 0.134, 5.51], [5.561, 6.852, 13.209], [0.434, 5.36, 6.91], [0.163, 8.031, 6.216], [10.151, 8.474, 9.36], [0.201, 9.517, 10.455], [5.729, 4.456, 12.261], [3.565, 8.202, 12.68], [0.928, 6.899, 7.122], [2.892, 5.455, 8.7], [7.207, 5.324, 6.184], [6.422, 0.474, 11.496], [1.914, 4.187, 12.591], [2.645, 4.356, 11.14], [2.124, 5.274, 13.735], [9.986, 1.309, 19.155], [1.292, 0.286, 22.574], [10.036, 8.392, 24.584], [6.593, 7.332, 21.0], [4.791, 8.272, 20.496], [3.039, 1.703, 23.058], [8.095, 3.147, 15.952], [0.916, 10.419, 19.682], [6.541, 0.333, 24.529], [3.327, 9.662, 20.054], [10.037, 6.952, 23.061], [6.27, 9.621, 20.034], [7.927, 7.579, 14.491], [8.126, 3.659, 20.674], [4.788, 8.066, 22.771], [4.61, 7.174, 18.932], [1.474, 8.667, 20.537], [2.821, 5.972, 16.921], [4.789, 9.539, 24.159], [8.3, 5.538, 22.575], [3.038, 0.334, 24.53], [8.285, 8.064, 22.773], [4.727, 3.38, 20.259], [2.984, 7.305, 21.003], [10.056, 2.504, 20.953], [6.535, 8.392, 24.587], [4.788, 2.818, 22.767], [6.54, 5.582, 24.53], [4.789, 4.289, 24.158], [1.088, 1.416, 16.172], [8.198, 2.412, 19.056], [10.041, 5.583, 24.534], [3.039, 5.584, 24.532], [3.039, 8.394, 24.585], [8.3, 0.286, 22.575], [1.291, 5.536, 22.575], [10.041, 0.332, 24.532], [1.442, 3.556, 20.604], [1.116, 5.076, 19.322], [8.289, 2.815, 22.772], [3.172, 4.562, 20.676], [10.08, 7.733, 20.908], [1.399, 7.658, 18.87], [1.288, 8.065, 22.774], [9.988, 6.562, 16.886], [3.039, 5.884, 18.835], [3.037, 6.954, 23.06], [6.536, 6.953, 23.061], [1.289, 9.539, 24.16], [1.308, 2.373, 18.931], [6.554, 2.021, 20.989], [9.994, 0.873, 17.189], [4.793, 0.29, 22.574], [10.04, 3.142, 24.582], [8.289, 9.538, 24.16], [6.537, 3.143, 24.583], [1.291, 2.815, 22.77], [1.291, 4.288, 24.159], [8.136, 8.604, 20.546], [3.041, 3.142, 24.584], [6.425, 8.091, 16.624], [10.181, 6.464, 18.819], [6.538, 1.705, 23.059], [8.967, 5.035, 19.594], [2.628, 0.696, 17.141], [8.292, 4.288, 24.159], [2.823, 0.871, 19.128], [8.626, 10.372, 19.615], [6.708, 0.914, 19.301], [10.04, 1.702, 23.058], [4.79, 5.539, 22.573], [2.949, 2.052, 20.899], [2.653, 9.388, 10.673], [6.216, 7.392, 14.989], [1.044, 0.712, 14.267], [6.366, 4.48, 20.391], [7.193, 1.637, 15.723], [6.949, 0.693, 17.268], [8.06, 0.482, 14.683], [4.38, 4.313, 18.479], [5.92, 5.736, 15.564], [2.258, 7.574, 15.174], [8.762, 9.04, 16.742], [1.181, 3.263, 15.928], [5.61, 2.058, 15.124], [4.783, 1.625, 19.048], [9.892, 4.795, 15.045], [6.666, 5.8, 18.161], [9.207, 9.365, 12.808], [3.75, 3.929, 15.695], [4.861, 8.849, 14.716], [8.457, 7.695, 18.872]]}, "run_times": ["melt and quench of 2 cells with the learned potential PET-MAD, 64 runs (164 atoms): 1,806 to 5,911 s each on 4 vCPUs (AMD EPYC, Intel Xeon).", "r²SCAN relaxation, 127 runs (164 atoms): 127 to 850 s each on 16 vCPUs (AMD EPYC, Intel Xeon).", "HSE06 single point, 4 runs (164 atoms): 457 to 719 s each on 16 vCPUs (AMD EPYC)."]}